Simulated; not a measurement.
{"material": "amorphous SiO₂/largely crystalline HfO₂ with an oxide layer of 75% Pr and 25% Sc", "family": "dipole layers between amorphous silica and largely crystalline hafnia", "design": {"dopant": "Pr", "codopant": "Sc", "share": 25}, "added_cations_1e14_per_cm2": {"Pr": 5.44, "Sc": 1.81}, "method": "Learned potentials made this structure. NEP89 quenched the two films, and PET-MAD relaxed them, and then, with every mass set to 25 u, melted the middle of the stack at 5000 K, held it at 3200 K for 4.5 ps, cooled it to 1400 K in 9 ps and then to 100 K, and relaxed it. r²SCAN in our DFT code at 500 eV (PAW, Γ point, dipole correction) then relaxed it for up to 12 steps, towards 0.12 eV/Å. Atoms tagged 0 stayed where the potentials put them, and those tagged 2 moved as one body. The undoped stacks' and crystalline oxides' values were calculated beforehand in our DFT code, with the same PAW files. A threshold shift is the vacuum step of a blank, which is the same stack with a layer of HfO₂, less this stack's. The learned potential is poor for open 4f shells, so it melted La in place of Pr, and only the DFT relaxation tells the two apart. There Pr is trivalent, with its 4f electrons held in the core, so their levels are left out of the gap.", "check_against_measurements": "This method missed its check: for six elements, differences between mean shifts were 0.32 V off, where 0.25 was allowed and predicting no change gives 0.44. That supports a large change's direction, and not its size. The other quantities are unchecked. No measured shift was compared for Pr. Measured with Sc alone, in other stacks: −0.05 V for a whole film of its oxide, with fixed charge taken out (Adachi et al., ECS Transactions 11(4), 157, 2007).", "limits": "There is no silicon channel, gate metal or fixed charge, and the layer was put at the interface by hand. The potentials have no explicit long-range electrostatics. PET-MAD's energies favour large dipoles more than r²SCAN's do, so it probably exaggerates differences between layers. The slab's free faces can set its gap. The melt's height is fixed by an assumed volume for each oxide, which the added thickness mostly repeats.", "note": "This is one small glass. Its step scatters from glass to glass by 0.6 to 1.2 V, depending on the layer, so only the mean of many is a prediction. A state's shares are as our DFT code divides it among the atoms, and another division would give other shares.", "caution": "Some of these results are doubtful; see the notes after them.", "zero_of_the_shifts": "The blank only adds HfO₂ to HfO₂, which should shift nothing, yet its vacuum step lies 0.26 ± 0.05 V from that of the stack with no layer, for an unknown cause. So the zero of these shifts is unsure by about that much, and those from the blank were mostly more negative than the measured ones.", "threshold_shift_of_all_cells_V": {"mean": -0.651, "standard_error": 0.072, "cells": 128, "mean_from_the_stack_with_no_layer": -0.387}, "r2SCAN": {"vacuum_step_hafnia_less_silica_eV": -0.658, "slab_gap_eV": 4.316, "highest_filled_state_shares": {"O": 0.95, "Si": 0.0, "Hf": 0.05, "Pr": 0.0, "Sc": 0.0}, "lowest_empty_state_shares": {"O": 0.58, "Si": 0.12, "Hf": 0.03, "Pr": 0.14, "Sc": 0.12}, "threshold_shift_V": -1.266, "largest_force_left_eV_per_angstrom": 0.078, "dopants": {"Pr": {"effective_coordination_number": 4.97, "oxygen_bond_angstrom": 2.39, "share_of_its_oxygens_on_Si": 0.36, "share_of_its_oxygens_on_Hf": 0.55}, "Sc": {"effective_coordination_number": 4.16, "oxygen_bond_angstrom": 2.011, "share_of_its_oxygens_on_Si": 0.25, "share_of_its_oxygens_on_Hf": 0.62}}, "Si_O_Si_bridges": 44, "oxygens_on_one_Si": 8, "O_O_bonds": 0}, "structure_from_the_learned_potentials": {"cell_angstrom": [10.5, 10.5, 29.0], "elements": "O O O O O Si O Si O O O O Si O Si O Si O Si O O O O Si O Si Si Si O Si O O O Si O Si Si O Si Si O O Si O O Si O Si O O O O O O O Si Si O O O O Si O O O O O O Si O O Si O O O O Hf O Hf Hf Hf Hf O O O O O O O Hf O O O O O O Hf O Hf Hf O O O O O O Hf O O O O Hf O Hf O O O Hf O Hf O O O O Hf O O O O O Hf Hf Hf O O Hf Hf O O Hf O Hf Hf Hf Pr O Pr O O O O O O O Pr O Sc O Pr Sc O Pr O Pr", "tags": "11101000101010011001111111101001000111111101001000110011101000000100001011211122222121222121112122121111212211212121222222112212221211111211211211111111111111111111", "positions_angstrom": [[4.12, 1.973, 10.079], [2.98, 7.966, 9.971], [6.39, 6.186, 12.019], [7.817, 4.798, 7.909], [0.691, 5.164, 12.143], [1.522, 1.25, 6.158], [5.402, 3.393, 7.652], [4.64, 0.647, 6.289], [5.878, 10.436, 12.803], [2.52, 8.545, 5.338], [4.033, 4.532, 9.712], [1.077, 5.396, 6.639], [4.216, 0.556, 9.306], [9.558, 6.74, 7.87], [8.636, 4.002, 6.753], [9.352, 0.752, 8.726], [3.582, 8.962, 11.138], [3.071, 0.876, 6.044], [10.462, 2.067, 8.512], [4.358, 8.286, 12.4], [2.263, 9.634, 11.787], [7.639, 6.792, 9.766], [3.914, 9.757, 14.583], [10.285, 6.202, 11.343], [0.926, 3.244, 13.829], [0.73, 9.109, 12.039], [5.056, 9.239, 13.562], [1.106, 8.886, 6.056], [8.904, 6.566, 12.176], [4.436, 5.568, 5.657], [0.708, 10.421, 5.595], [10.411, 2.227, 10.186], [4.964, 9.688, 5.656], [10.241, 6.297, 6.451], [1.336, 2.779, 5.553], [7.451, 10.262, 12.371], [6.346, 4.62, 12.63], [8.061, 0.784, 11.188], [4.01, 3.388, 10.882], [9.485, 0.763, 10.334], [5.923, 4.843, 14.178], [9.757, 5.418, 9.986], [2.011, 4.146, 6.185], [10.339, 10.193, 11.17], [1.316, 8.785, 7.682], [4.153, 4.334, 8.137], [2.65, 3.449, 11.741], [5.995, 3.208, 6.128], [0.04, 7.7, 5.673], [4.352, 5.691, 7.278], [0.506, 7.66, 11.251], [0.386, 9.091, 13.596], [7.597, 3.036, 6.022], [9.241, 5.176, 5.783], [2.784, 10.368, 8.961], [1.823, 4.239, 12.908], [7.56, 7.101, 11.374], [9.753, 3.099, 7.494], [7.535, 8.695, 11.798], [5.626, 4.54, 5.263], [3.855, 8.33, 7.577], [4.02, 8.399, 5.947], [4.667, 7.1, 5.211], [5.421, 1.825, 5.524], [1.115, 1.322, 7.703], [4.703, 9.948, 10.424], [2.792, 3.655, 7.538], [5.012, 0.698, 7.874], [2.661, 8.774, 8.599], [3.067, 4.83, 5.143], [5.249, 3.717, 11.836], [8.626, 5.834, 8.839], [9.332, 1.075, 16.314], [5.796, 5.462, 20.175], [2.286, 1.958, 23.856], [9.326, 2.918, 19.924], [4.052, 9.256, 19.688], [4.045, 5.317, 18.205], [7.536, 8.356, 23.429], [2.285, 5.77, 22.333], [0.536, 8.357, 23.431], [0.536, 3.106, 23.431], [7.536, 6.883, 22.041], [9.247, 0.232, 20.135], [0.535, 9.608, 21.846], [6.008, 8.298, 14.453], [0.537, 1.634, 22.041], [5.787, 7.211, 23.855], [0.536, 4.357, 21.848], [5.791, 6.657, 18.453], [9.284, 9.65, 23.802], [2.225, 1.008, 16.389], [2.304, 5.475, 20.171], [8.897, 3.787, 15.18], [9.285, 1.958, 23.854], [5.798, 2.928, 19.948], [4.037, 8.356, 23.432], [7.535, 1.633, 22.04], [5.812, 1.432, 18.523], [5.785, 5.769, 22.333], [5.938, 1.351, 16.268], [2.267, 2.943, 19.921], [7.544, 7.786, 18.208], [8.759, 8.943, 15.82], [2.286, 7.209, 23.857], [0.525, 7.966, 18.047], [5.785, 0.52, 22.33], [9.286, 7.209, 23.856], [5.778, 8.189, 19.945], [2.297, 8.19, 19.889], [4.034, 4.356, 21.85], [0.542, 9.264, 19.734], [7.535, 9.607, 21.845], [2.334, 6.685, 18.396], [4.034, 9.606, 21.848], [5.788, 0.215, 20.157], [2.283, 9.651, 23.805], [2.285, 0.521, 22.331], [0.536, 6.884, 22.042], [9.286, 0.521, 22.33], [5.786, 1.96, 23.855], [5.785, 4.401, 23.807], [2.2, 6.391, 16.368], [9.286, 5.474, 20.166], [7.536, 3.105, 23.431], [4.036, 1.634, 22.042], [0.57, 5.371, 18.263], [4.035, 6.882, 22.045], [7.534, 4.356, 21.848], [2.283, 4.4, 23.808], [7.57, 4.016, 19.798], [9.286, 5.77, 22.332], [7.555, 9.247, 19.712], [7.525, 0.058, 18.118], [4.053, 2.534, 18.145], [2.233, 1.479, 18.43], [4.031, 4.036, 19.724], [9.285, 4.399, 23.804], [2.342, 0.232, 20.1], [9.322, 1.444, 18.428], [5.786, 9.651, 23.804], [0.55, 4.056, 19.769], [9.295, 6.692, 18.416], [4.036, 3.105, 23.432], [9.269, 2.53, 13.355], [0.541, 2.717, 18.04], [0.568, 4.577, 16.004], [4.076, 7.837, 18.085], [7.544, 2.604, 18.157], [7.554, 5.229, 18.229], [8.201, 0.261, 13.723], [2.712, 5.121, 13.897], [6.017, 6.233, 16.405], [7.754, 3.878, 12.481], [4.102, 6.513, 15.093], [9.317, 8.184, 19.944], [7.719, 0.102, 15.896], [9.392, 6.21, 16.396], [0.442, 9.676, 15.921], [4.068, 0.534, 16.076], [0.506, 0.128, 18.238], [6.921, 3.964, 16.223], [4.166, 0.022, 18.061], [7.963, 7.088, 14.891]]}, "structure_after_r2SCAN": {"cell_angstrom": [10.5, 10.5, 29.0], "elements": "O O O O O Si O Si O O O O Si O Si O Si O Si O O O O Si O Si Si Si O Si O O O Si O Si Si O Si Si O O Si O O Si O Si O O O O O O O Si Si O O O O Si O O O O O O Si O O Si O O O O Hf O Hf Hf Hf Hf O O O O O O O Hf O O O O O O Hf O Hf Hf O O O O O O Hf O O O O Hf O Hf O O O Hf O Hf O O O O Hf O O O O O Hf Hf Hf O O Hf Hf O O Hf O Hf Hf Hf Pr O Pr O O O O O O O Pr O Sc O Pr Sc O Pr O Pr", "tags": "11101000101010011001111111101001000111111101001000110011101000000100001011211122222121222121112122121111212211212121222222112212221211111211211211111111111111111111", "positions_angstrom": [[4.14, 1.938, 10.01], [3.024, 7.898, 9.91], [6.455, 6.032, 11.977], [7.817, 4.798, 7.909], [0.682, 5.05, 12.115], [1.522, 1.25, 6.158], [5.402, 3.393, 7.652], [4.64, 0.647, 6.289], [5.979, 10.295, 12.782], [2.52, 8.545, 5.338], [4.072, 4.546, 9.702], [1.077, 5.396, 6.639], [4.233, 0.514, 9.292], [9.558, 6.74, 7.87], [8.636, 4.002, 6.753], [9.365, 0.74, 8.658], [3.678, 8.862, 11.068], [3.071, 0.876, 6.044], [10.462, 2.067, 8.512], [4.51, 8.11, 12.236], [2.364, 9.534, 11.717], [7.649, 6.767, 9.758], [4.158, 9.294, 14.545], [10.316, 6.113, 11.298], [1.071, 3.045, 13.671], [0.822, 8.993, 11.903], [5.28, 8.96, 13.431], [1.106, 8.886, 6.056], [8.956, 6.518, 12.159], [4.436, 5.568, 5.657], [0.708, 10.421, 5.595], [10.442, 2.151, 10.182], [4.964, 9.688, 5.656], [10.241, 6.297, 6.451], [1.336, 2.779, 5.553], [7.542, 10.173, 12.282], [6.473, 4.429, 12.495], [8.116, 0.684, 11.088], [4.069, 3.34, 10.801], [9.535, 0.668, 10.257], [6.013, 4.508, 14.046], [9.758, 5.352, 9.95], [2.011, 4.146, 6.185], [10.42, 10.068, 11.024], [1.316, 8.785, 7.682], [4.153, 4.334, 8.137], [2.684, 3.396, 11.592], [5.995, 3.208, 6.128], [0.04, 7.7, 5.673], [4.352, 5.691, 7.278], [0.579, 7.539, 11.13], [0.522, 8.939, 13.451], [7.597, 3.036, 6.022], [9.241, 5.176, 5.783], [2.785, 10.354, 8.972], [1.881, 4.127, 12.785], [7.584, 7.023, 11.368], [9.753, 3.099, 7.494], [7.596, 8.628, 11.684], [5.626, 4.54, 5.263], [3.855, 8.33, 7.577], [4.02, 8.399, 5.947], [4.667, 7.1, 5.211], [5.421, 1.825, 5.524], [1.115, 1.322, 7.703], [4.763, 9.892, 10.362], [2.792, 3.655, 7.538], [5.012, 0.698, 7.874], [2.661, 8.774, 8.599], [3.067, 4.83, 5.143], [5.342, 3.562, 11.718], [8.626, 5.834, 8.839], [9.825, 0.84, 16.047], [6.324, 5.177, 19.905], [2.808, 1.644, 23.58], [9.828, 2.641, 19.652], [4.558, 8.984, 19.426], [4.593, 5.044, 17.932], [8.057, 8.042, 23.153], [2.806, 5.456, 22.058], [1.057, 8.043, 23.156], [1.057, 2.792, 23.155], [8.057, 6.569, 21.765], [9.746, -0.047, 19.858], [1.056, 9.294, 21.571], [6.322, 7.991, 14.155], [1.058, 1.321, 21.765], [6.308, 6.897, 23.579], [1.058, 4.044, 21.572], [6.304, 6.409, 18.218], [9.805, 9.336, 23.526], [2.69, 0.776, 16.139], [2.841, 5.179, 19.9], [9.03, 3.801, 14.983], [9.806, 1.644, 23.579], [6.3, 2.648, 19.681], [4.558, 8.042, 23.156], [8.056, 1.319, 21.765], [6.302, 1.156, 18.279], [6.306, 5.456, 22.057], [6.369, 1.129, 16.025], [2.765, 2.662, 19.65], [8.063, 7.53, 17.941], [9.098, 8.734, 15.578], [2.806, 6.895, 23.581], [1.053, 7.759, 17.787], [6.306, 0.206, 22.054], [9.807, 6.895, 23.58], [6.295, 7.914, 19.685], [2.806, 7.914, 19.654], [4.555, 4.042, 21.574], [1.062, 9.016, 19.47], [8.056, 9.293, 21.569], [2.852, 6.427, 18.174], [4.555, 9.292, 21.572], [6.289, -0.077, 19.889], [2.804, 9.337, 23.529], [2.806, 0.207, 22.056], [1.057, 6.57, 21.766], [9.807, 0.207, 22.054], [6.307, 1.646, 23.58], [6.306, 4.088, 23.531], [2.68, 6.152, 16.181], [9.777, 5.186, 19.89], [8.057, 2.791, 23.156], [4.557, 1.32, 21.766], [1.073, 5.147, 18.045], [4.556, 6.568, 21.769], [8.055, 4.043, 21.572], [2.804, 4.087, 23.532], [8.076, 3.757, 19.508], [9.807, 5.456, 22.056], [8.072, 8.979, 19.444], [8.008, -0.19, 17.861], [4.552, 2.287, 17.867], [2.716, 1.225, 18.166], [4.536, 3.753, 19.454], [9.806, 4.085, 23.528], [2.854, -0.05, 19.827], [9.819, 1.206, 18.159], [6.307, 9.337, 23.528], [1.049, 3.781, 19.498], [9.824, 6.454, 18.169], [4.557, 2.791, 23.156], [9.4, 2.435, 13.247], [1.031, 2.493, 17.753], [1.008, 4.433, 15.774], [4.582, 7.581, 17.839], [8.026, 2.342, 17.886], [8.042, 4.974, 17.921], [8.369, 0.2, 13.568], [2.762, 4.995, 13.788], [6.467, 6.029, 16.149], [7.893, 3.762, 12.241], [4.5, 6.292, 14.859], [9.843, 7.912, 19.681], [8.152, -0.094, 15.699], [10.029, 6.128, 16.144], [0.825, 9.39, 15.74], [4.501, 0.272, 15.836], [0.999, -0.095, 17.995], [7.094, 3.684, 16.067], [4.65, -0.232, 17.8], [8.321, 6.791, 14.8]]}, "notes_on_the_results": {"known_limit": "Where our DFT code holds a lanthanide's 4f shell in the core, it uses pslibrary's PAW files with an added f projector. That projector was set by agreement with VASP, so a repeat in VASP isn't wholly independent. "}, "run_times": ["melt and quench of 2 cells with the learned potential PET-MAD, 64 runs (164 atoms): 2,229 to 6,141 s each on 4 vCPUs (AMD EPYC, Intel Xeon).", "r²SCAN relaxation in our DFT code, 128 runs (164 atoms): 141 to 1,591 s each on 16 vCPUs (AMD EPYC, Intel Xeon).", "HSE06 single point in our DFT code, 4 runs (164 atoms): 401 to 1,098 s each on 16 vCPUs (AMD EPYC, Intel Xeon)."]}